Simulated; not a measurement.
{"formula": "NiGeP3", "space_group": "Cc", "property": "relaxed structure and formation energy", "method": {"name": "r²SCAN", "program": "dft", "known_error": "On compounds other than oxides and halides in our tests, it missed measured formation enthalpies by 0.06 eV per atom and volumes by 1.6% on average. Its competing phases and elements may have used any of our builds. Put on one zero, their energies agreed within 0.13 meV per atom in nine of ten, but about one magnetic run in fifty ended in another state."}, "notes": ["A learned potential took the relaxation's first steps, and DFT finished it. No distortion of lower symmetry was looked for, except any that an order of spins or orbitals brings, so the crystal may be unstable against one.", "The hull is built from a list of measured and predicted phases of these elements, in the same method. Most of those were relaxed by a learned potential and then loosely by DFT, which in a few left the potential's cell as it was.", "In our tests the cohesive energies of 22 transition metals missed by 0.4 eV per atom on average, and a compound carries its elements' errors in proportion.", "The states at the Fermi level are averaged over about 0.1 eV.", "A label such as P1 counts that element's sites, in the structure's order.", "The formation energy is relative to ferromagnetic fcc Ni, diamond Ge and black P (measured enthalpies usually start from red P or else from white P, which lies higher).", "Our list of phases has no other structure of this formula, so none was compared."], "structure": {"cell": {"a": 5.28, "b": 10.638, "c": 6.133, "beta": 111.85}, "sites": [["Ni", "4a", 0, 0.0915, 0], ["Ge", "4a", 0.2243, 0.4352, 0.0814], ["P", "4a", 0.2156, 0.2622, 0.5476], ["P", "4a", 0.2358, 0.0702, 0.4056], ["P", "4a", 0.2644, 0.2325, 0.9191]], "relaxed_in": "r²SCAN", "before_relaxation": {"source": "a calculated one from the Alexandria database", "space_group": "Cc", "cell": {"a": 5.309, "b": 10.703, "c": 6.187, "beta": 111.96}, "sites": [["Ni", "4a", 0, 0.0924, 0], ["Ge", "4a", 0.2226, 0.4354, 0.0815], ["P", "4a", 0.2136, 0.2617, 0.5456], ["P", "4a", 0.2306, 0.0699, 0.4025], ["P", "4a", 0.2619, 0.2329, 0.9162]]}}, "values": {"formation_energy_eV_per_atom": -0.216, "energy_above_hull_meV_per_atom": 56, "cohesive_energy_eV_per_atom": 3.95, "band_gap_eV": 0.0, "states_at_fermi_level_per_eV_per_atom": 0.31, "unenhanced_sommerfeld_coefficient_mJ_per_K2_per_mol_of_atoms": 0.74, "density_g_per_cm3": 4.66, "volume_Å3_per_atom": 15.99, "magnetic_order": "none", "dimensions_of_bonding": 3, "is_polar": true, "nearest_neighbours_Å": {"P–P": 2.21, "Ni–P": 2.23, "Ni–Ge": 2.38}, "neighbours": {"Ni": "4 P at 2.23 to 2.34 Å and 2 Ge at 2.38 and 2.45 Å [NiP₄, with angles of 90 to 171°]", "Ge": "2 Ni at 2.38 and 2.45 Å and 2 P at 2.40 and 2.42 Å [1 more P at 3.05 Å]", "P1": "3 P (1 at 2.21, 1 at 2.22 and 1 at 2.24 Å) and 1 Ni at 2.26 Å", "P2": "1 P at 2.24 Å, 2 Ni at 2.32 and 2.34 Å and 1 Ge at 2.40 Å", "P3": "2 P at 2.21 and 2.22 Å, 1 Ni at 2.23 Å and 1 Ge at 2.42 Å"}, "shortest_distances_of_other_pairs_Å": {"Ge–Ge": 3.36, "Ni–Ni": 3.63}, "lowest_mixture_of_other_formulas": [{"formula": "NiP2", "space_group": "Pnnm", "share_of_atoms": 0.6, "formation_energy_eV_per_atom": -0.436, "structure_is_by_analogy": true}, {"formula": "GeP", "space_group": "C2/m", "share_of_atoms": 0.4, "formation_energy_eV_per_atom": -0.024, "structure_is_from": "the Materials Project"}], "energy_above_that_mixture_meV_per_atom": 56}, "notes_on_the_results": {"notes": ["Through its 4 P, Ni shares corners with 2 Ni (Ni–P–Ni 102°). That count leaves out Ge.", "The NiP₂ in the mixture lies 20 meV per atom below a measured form, which is in space group C2/c (COD 1526196).", "No lower state came from starting with parallel or opposed spins."]}, "run_times": {"relaxation_and_ground_state": ["The learned potential PET-OMat, first guess at the structure, which DFT may not use (10 atoms): 11 s on 4 vCPUs (AMD EPYC).", "r²SCAN single point, 3 runs (10 atoms): from 14 s to 18 s (both of those: 240 k-points, light settings) on 4 vCPUs (AMD EPYC), summing to 48 s.", "r²SCAN single point, 9 runs: from 11 s (10 atoms, 240 k-points, spin-polarised, light settings) to 32 s (20 atoms, 120 k-points, spin-polarised, light settings) on 16 vCPUs (AMD EPYC), summing to 2.6 min.", "r²SCAN relaxation, 2 runs (10 atoms, 5 steps): 15 s (240 k-points) and 25 s (640 k-points) on 16 vCPUs (AMD EPYC).", "r²SCAN single point with band energies (10 atoms, 288 k-points, bands at 414 k-points): 21 s on 16 vCPUs (AMD EPYC).", "Together these used 62 vCPU-minutes."]}}